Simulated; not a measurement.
{"formula": "Pd5Pt5Au2", "space_group": "P-1", "property": "relaxed structure and formation energy", "method": {"name": "r²SCAN", "program": "our DFT code", "known_error": "On alloys and other crystals with few anions or none in our tests, it missed measured formation enthalpies by 0.05 eV per atom and volumes by 1.5% on average. Its competing phases and elements may have used any of our builds. Put on one zero, their energies agreed within 0.13 meV per atom in nine of ten, but about one magnetic run in fifty ended in another state."}, "notes": ["A learned potential took the relaxation's first steps, and DFT finished it. No distortion of lower symmetry was looked for, except any that an order of spins or orbitals brings, so the crystal may be unstable against one.", "The values with spin–orbit coupling rest on a further run, with no atom moved and the spins started along c. All the others leave it out. In our tests on six compounds, our DFT code and VASP differed by 0.01 eV per atom on average in the coupling's effect on the formation energy.", "The hull is built from a list of measured and predicted phases of these elements, in the same method. Most of those were relaxed by a learned potential and then loosely by DFT, which in a few left the potential's cell as it was.", "In our tests the cohesive energies of 22 transition metals missed by 0.4 eV per atom on average, and a compound carries its elements' errors in proportion.", "The states at the Fermi level are averaged over about 0.1 eV.", "A label such as Pd1 counts that element's sites, in the structure's order.", "The formation energy is relative to fcc Pd (ferromagnetic in r²SCAN, unlike the real metal; the moments lower that metal by about 10 meV per Pd atom), fcc Pt and fcc Au.", "Our list of phases has no other structure of this formula, so none was compared."], "caution": "Some of these results are doubtful; see the notes after them.", "values": {"formation_energy_eV_per_atom": -0.006, "energy_above_hull_meV_per_atom": 55, "cohesive_energy_eV_per_atom": 4.65, "band_gap_eV": 0.0, "states_at_fermi_level_per_eV_per_atom": 1.36, "unenhanced_sommerfeld_coefficient_mJ_per_K2_per_mol_of_atoms": 3.21, "density_g_per_cm3": 17.0, "volume_Å3_per_atom": 15.48, "magnetic_order": "ferromagnetic", "kind_of_order_is_decided_in_this_method": false, "net_moment_μB_per_formula_unit": 2.64, "formation_energy_with_spin_orbit_eV_per_atom": -0.019, "band_gap_with_spin_orbit_eV": 0.0, "dimensions_of_bonding": 3, "is_polar": false, "nearest_neighbours_Å": {"Pt–Pt": 2.76, "Pd–Pd": 2.77, "Pd–Pt": 2.77, "Pd–Au": 2.78}, "neighbours": {"Pd1": "8 Pt at 2.78 to 2.83 Å, 2 Au at 2.79 Å and 2 Pd at 2.80 Å [cuboctahedron]", "Pd2": "5 Pd at 2.77 to 2.85 Å, 5 Pt at 2.77 to 2.82 Å and 2 Au at 2.78 and 2.80 Å [cuboctahedron]", "Pd3": "3 Pd (1 at 2.78, 1 at 2.80 and 1 at 2.81 Å), 6 Pt (2 at 2.78, 1 at 2.79 and 3 at 2.81 Å) and 3 Au (1 at 2.79, 1 at 2.80 and 1 at 2.81 Å) [cuboctahedron]", "Pt1": "2 Pt at 2.77 Å, 8 Pd (4 at 2.78, 2 at 2.80 and 2 at 2.82 Å) and 2 Au at 2.80 Å [cuboctahedron]", "Pt2": "3 Pt (2 at 2.77 and 1 at 2.79 Å), 6 Pd (1 at 2.77, 1 at 2.78 and 4 at 2.81 Å) and 3 Au (1 at 2.79, 1 at 2.80 and 1 at 2.81 Å) [cuboctahedron]", "Pt3": "5 Pt at 2.76 to 2.84 Å, 5 Pd at 2.78 to 2.83 Å and 2 Au at 2.81 and 2.82 Å [cuboctahedron]", "Au": "6 Pd at 2.78 to 2.81 Å and 6 Pt at 2.79 to 2.82 Å [cuboctahedron]"}, "lowest_mixture_of_other_formulas": [{"formula": "Pd3Pt5", "space_group": "R-3m", "share_of_atoms": 0.667, "formation_energy_eV_per_atom": -0.036, "structure_is_from": "Alexandria"}, {"formula": "PdAu", "space_group": "I4_1/amd", "share_of_atoms": 0.333, "formation_energy_eV_per_atom": -0.111, "structure_is_from": "our own calculations"}], "energy_above_that_mixture_meV_per_atom": 55}, "structure": {"cell": {"a": 4.853, "b": 4.847, "c": 9.247, "alpha": 94.29, "beta": 95.5, "gamma": 119.92}, "sites": [["Pd", "1a", 0, 0, 0], ["Pd", "2i", 0.1614, 0.8293, 0.5006], ["Pd", "2i", 0.2518, 0.2512, 0.7493], ["Pt", "1h", 0.5, 0.5, 0.5], ["Pt", "2i", 0.0862, 0.4182, 0.2504], ["Pt", "2i", 0.3279, 0.6616, 0.0004], ["Au", "2i", 0.4175, 0.0839, 0.2511]], "relaxed_in": "r²SCAN", "before_relaxation": {"source": "a calculated one from the Alexandria database", "space_group": "P-1", "cell": {"a": 4.886, "b": 4.892, "c": 9.344, "alpha": 94.53, "beta": 95.49, "gamma": 119.95}, "sites": [["Pd", "1a", 0, 0, 0], ["Pd", "2i", 0.1611, 0.8292, 0.5003], ["Pd", "2i", 0.252, 0.2512, 0.7497], ["Pt", "1h", 0.5, 0.5, 0.5], ["Pt", "2i", 0.0863, 0.418, 0.2505], ["Pt", "2i", 0.3277, 0.6612, 0.0001], ["Au", "2i", 0.4178, 0.0838, 0.2511]]}}, "notes_on_the_results": {"notes": ["The magnetic order is undecided, since the lowest states are too close to rank with confidence. DFT often gives a metal weak moments that the real one lacks, so this one's may not be real.", "Its states at the Fermi level have no value with spin–orbit coupling, since the ground state and the further runs with it and without it don't all have the same net moment, which may or may not be the coupling's doing.", "The moments vanish in a run with spin–orbit coupling, so the magnetic order that is given may exist only without it."]}, "run_times": {"relaxation_and_ground_state": ["The learned potential PET-MAD, first guess at the structure, which DFT may not use (12 atoms): 16 s on 4 vCPUs (AMD EPYC).", "Our DFT code, r²SCAN single point (12 atoms, 60 k-points, spin-polarised): 49 s on 4 vCPUs (Intel Xeon).", "Our DFT code, r²SCAN single point, 12 runs (12 atoms): from 13 s (192 k-points, light settings) to 1.8 min (192 k-points, spin-polarised, light settings) on 16 vCPUs, summing to 7.4 min.", "Our DFT code, r²SCAN relaxation, 2 runs (12 atoms, 5 steps): 62 s (500 k-points) and 69 s (224 k-points, spin-polarised) on 16 vCPUs (Intel Xeon).", "Our DFT code, r²SCAN single point with band energies, 2 runs (12 atoms, 500 k-points, bands at 311 k-points, spin-polarised): 69 s to 3.0 min each on 16 vCPUs.", "Our DFT code, r²SCAN single point with density of states, 2 runs (12 atoms, 108 k-points, 864-point k-mesh for the density of states, spin-polarised): 28 to 72 s each on 16 vCPUs.", "Our DFT code, r²SCAN+SOC single point with density of states (12 atoms, 108 k-points, 864-point k-mesh for the density of states): 4.6 min on 16 vCPUs (Intel Xeon).", "Together these used 5.4 vCPU-hours."]}}